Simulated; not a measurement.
{"film": "amorphous In–Ga–Zn oxide (In:Ga:Zn = 1:4:1)", "defect": "an oxygen vacancy", "method": "Plane-wave PAW DFT in VASP 6.6.1, with the potentials In_d, Ga_d_GW, Zn, O and H, at 450 eV, in a periodic amorphous cell of about 72 metal atoms, made self-consistent at the one k-point (¼, ¼, ¼). Each run begins with a rough one in PBEsol, which in a charged cell gives a BRMIX warning, as it starts from neutral atoms. Every run is a single point at a structure that r²SCAN relaxed in our DFT code, in a cell that a learned potential had quenched. A defect's structure is a minimum from a search about one site. It needn't be the lowest there, nor its charge the stable one. The cell has one defect for about 100 O, and a uniform background cancels any charge. Its O are matched to the perfect film's by the least movement, which also names any vacant site, and a distance from the defect is from the nearest of that site and its H. r²SCAN and LAK are meta-GGAs, and HSE06 is a screened hybrid. A quadrupole coupling, as NMR sees it, is C_Q = eQV_zz/h, where V_zz is the largest principal value in size of the electric field gradient at the nucleus, with the atoms at rest and no spin. η is that tensor's asymmetry, from 0 to 1, and near 1 the sign of C_Q means little. Q is 2.85783 for ²H, −25.58 for ¹⁷O, 772 for ¹¹⁵In, 107 for ⁷¹Ga and 122 for ⁶⁷Zn, in mb (Pyykkö, Mol. Phys. 116, 1328, 2018), the last good to 8%. The cores are frozen, so their polarisation is left out. The atoms described are any H, any hydroxyl's O, the nearest metal to any H on metal and, where electrons are trapped, the nearby metal or pair of metals whose spheres gain most s electrons in r²SCAN. Beside an H, those must also match the metals that hold the electrons in our DFT code. If that leaves no O or no metal, the most changed one is added, which is that within 4 Å whose 1s level the defect moves most, up or down. In, Ga and Zn count as bonded to O within 2.65, 2.35 and 2.5 Å, and to H within 2.45, 2.2 and 2.25, and H to O within 1.3.", "film's_making": "The film is modelled by 8 cubic, periodic and stoichiometric cells of 174 atoms, with no surface and no hydrogen of their own. A learned potential cooled each from a melt, at 10 K/ps from 1,900 to 700 K, at no pressure. r²SCAN relaxed the cells to zero pressure, though a cube keeps a shear stress of about 1 GPa, and aged them: it put a vacancy (neutral, and +2) or a proton at each O, or a hydride beside each metal atom, relaxed, undid that and relaxed again, and kept any form that was over 0.04 eV lower with no O–O or metal–metal bond. A wider search can still find lower ones. A sputtered or ALD film isn't made so, and its structure may differ.", "known_errors": "Against PySCF's r²SCAN with all electrons in 11 small molecules, the gradients at In, Ga and Zn were on average 10 to 12% too small with the usual potentials, and 2 to 4% with semicore ones, which free the next s and p shells. With either they were about 4% too small at O, and 3% too large at H. In four cells of amorphous InGaZnO₄, semicore potentials raised In's by 10%, Ga's by 9% and Zn's by 4%. No value here is corrected for that. In five defects' cells with the usual potentials, a cutoff of 600 eV or four k-points moved an element's in r²SCAN by under 1% on average. No larger cell was tried, and no second code has repeated a film.", "lab_check": "Against seven measured couplings of Zn, Ga and O in crystalline oxides and hydroxides, r²SCAN's median miss was 20%, which misses our bar of 15%, LAK's 20% and HSE06's 18%. r²SCAN's were 20 to 26% too small at three Ga, 43% at the one Zn, and up to 17% too large at three O. With semicore potentials, which we tried afterwards, its median miss was 18%. We found none at In or H, or in a film.", "series": "Quadrupole couplings: oxygen vacancies in amorphous In–Ga–Zn oxide (In:Ga:Zn = 1:4:1)", "cell": {"name": "cell 2, site 112", "atoms_with_no_defect": "In12 Ga48 Zn12 O102", "side_Å": 12.82, "film's_density_g/cm³": 5.53}, "charge": "0", "metals_about_the_vacant_site_in_the_perfect_film": "Ga3", "atoms_within_4_Å_of_the_defect_or_described_below,_by_their_numbers_in_this_cell,_xyz_in_Å": "the vacant site: 0.00 0.00 0.00; Ga 22: -0.53 -0.48 1.32; Ga 19: 0.80 1.28 -0.67; Ga 53: -1.33 -0.84 -1.62; O 98: -0.80 0.87 -2.08; O 86: -1.47 -1.93 -0.14; O 120: 2.41 0.89 0.36; O 151: 0.37 0.69 2.80; O 125: -2.38 -0.21 1.74; O 128: 0.36 2.99 0.07; O 164: 0.12 -2.04 -2.33; Zn 61: -0.23 2.41 1.98; Ga 38: 2.97 -0.96 0.17; O 145: -0.40 -2.10 2.37; O 123: -3.14 0.11 -0.76; O 104: 2.65 -1.15 -1.63; O 122: 1.63 1.71 -2.36; Zn 62: 2.35 0.91 2.39; O 94: -2.11 2.56 1.41; O 124: 2.58 -1.10 2.28; Ga 12: -3.37 -1.39 0.55; Ga 25: -3.21 1.82 0.18; In 7: -0.57 -3.64 -1.18; Zn 64: 0.40 0.81 -3.80", "nuclei": [{"nucleus": "¹⁷O of atom 86", "is": "the most changed O within 4 Å", "neighbours_(and_how_many_O_each_metal_has)": "Ga at 1.84 Å (5 O), Ga at 2.09 Å (6 O), In at 2.20 Å (5 O), Ga at 2.25 Å (4 O)", "from_the_defect_Å": 2.43, "in_the_perfect_film": "Ga at 1.90 Å (6 O), Ga at 2.00 Å (6 O), In at 2.14 Å (5 O)", "moved_from_there_Å": 0.18, "in_the_perfect_film_in_r²SCAN": {"C_Q_MHz": 3.48, "η": 0.6}, "C_Q_MHz": {"r²SCAN": 2.61, "LAK": 2.5, "HSE06": 2.77}, "η": {"r²SCAN": 0.2, "LAK": 0.21, "HSE06": 0.15}}, {"nucleus": "⁷¹Ga of atom 22", "is": "a metal with a share of the trapped electrons", "neighbours": "O at 1.91, 1.94, 2.10 and 2.25 Å; nearest metal Ga at 2.96 Å", "from_the_defect_Å": 1.5, "in_the_perfect_film": "O at 1.83, 1.84, 1.85 and 1.95 Å; nearest metal Zn at 3.05 Å", "moved_from_there_Å": 0.32, "s_electrons_gained_in_r²SCAN": 0.11, "in_the_perfect_film_in_r²SCAN": {"C_Q_MHz": 17.4, "η": 0.91}, "C_Q_MHz": {"r²SCAN": -22.2, "LAK": -23.8, "HSE06": -23.1}, "η": {"r²SCAN": 0.38, "LAK": 0.37, "HSE06": 0.39}}, {"nucleus": "⁷¹Ga of atom 19", "is": "a metal with a share of the trapped electrons", "neighbours": "O at 1.91, 1.94, 1.96 and 2.17 Å; nearest metal Ga at 2.96 Å", "from_the_defect_Å": 1.65, "in_the_perfect_film": "O at 1.86, 1.87, 1.88, 1.95 and 2.29 Å; nearest metal Ga at 3.09 Å", "moved_from_there_Å": 0.24, "s_electrons_gained_in_r²SCAN": 0.05, "in_the_perfect_film_in_r²SCAN": {"C_Q_MHz": -20.3, "η": 0.47}, "C_Q_MHz": {"r²SCAN": -9.9, "LAK": -10.8, "HSE06": -10.4}, "η": {"r²SCAN": 0.31, "LAK": 0.26, "HSE06": 0.29}}], "other_atoms_within_4_Å": {"columns": "the atom (and its neighbours), its distance from the defect in Å, C_Q in MHz in the perfect film in r²SCAN, the same here in r²SCAN, LAK and HSE06, and η here in r²SCAN", "rows": ["Ga 53 (5 O, was 6 O) 2.25 -21.4 -25.8 -26.2 -26.8 0.41", "O 98 (Ga3Zn) 2.39 2.82 3.23 3.11 3.35 0.96", "O 120 (Ga2Zn2) 2.60 3.09 3.15 3.08 3.22 0.25", "O 151 (Ga2Zn2) 2.91 -2.64 -2.69 -2.58 -2.75 0.31", "O 125 (Ga3) 2.96 5.17 4.93 4.72 5.08 0.76", "O 128 (Ga2Zn2) 3.01 -2.92 -3.19 -3.06 -3.33 0.82", "O 164 (InGa2) 3.10 5.59 5.66 5.36 5.85 0.62", "Zn 61 (5 O) 3.13 14.6 13.3 13.6 13.3 0.78", "Ga 38 (5 O) 3.13 18.6 18.0 18.2 18.8 0.77", "O 145 (InGa2) 3.20 5.86 5.99 5.62 6.22 0.45", "O 123 (Ga4) 3.23 -2.89 -3.11 -3.04 -3.19 0.21", "O 104 (Ga2Zn) 3.32 5.59 5.48 5.16 5.65 0.66", "O 122 (GaZn3) 3.34 3.67 -2.97 -2.86 -3.09 0.98", "Zn 62 (5 O) 3.47 -15.4 -15.4 -15.7 -15.9 0.30", "O 94 (Ga2Zn) 3.61 5.16 5.12 4.87 5.24 0.91", "O 124 (In2GaZn) 3.62 -3.52 -3.15 -3.04 -3.30 0.62", "Ga 12 (6 O) 3.69 -6.4 -5.4 -5.4 -5.6 0.67", "Ga 25 (4 O) 3.70 -25.4 -27.5 -27.8 -28.6 0.92", "In 7 (5 O) 3.87 91 -96 -94 -102 0.38", "Zn 64 (4 O) 3.91 47.5 45.3 46.3 45.3 0.18"]}, "run_times": ["r²SCAN ground state, with core levels and field gradients, in VASP, 2 runs (173 to 174 atoms): 582 to 726 s each on 16 vCPUs (AMD EPYC, Intel Xeon).", "LAK ground state, with core levels and field gradients, in VASP (173 atoms): 638 s on 16 vCPUs (AMD EPYC).", "HSE06 ground state, with core levels and field gradients, in VASP (173 atoms): 2,691 s on 16 vCPUs (AMD EPYC)."]}